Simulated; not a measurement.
{"formula": "ZrV2", "space_group": "P6_3/mmc", "property": "relaxed structure and formation energy", "method": {"name": "r²SCAN", "program": "dft", "known_error": "On magnetic metals in our tests, it missed measured formation enthalpies by 0.08 eV per atom and volumes by 2% on average. Its competing phases and elements may have used one too. Put on one zero, their energies agreed within 0.13 meV per atom in nine of ten, but about one magnetic run in fifty ended in another state."}, "notes": ["A learned potential took the relaxation's first steps, and DFT finished it. No distortion of lower symmetry was looked for, except any that an order of spins or orbitals brings, so the crystal may be unstable against one.", "The hull is built from a list of measured and predicted phases of these elements, in the same method. Most of those were relaxed by a learned potential and then loosely by DFT, which in a few left the potential's cell as it was.", "In our tests the cohesive energies of 22 transition metals missed by 0.4 eV per atom on average, and a compound carries its elements' errors in proportion.", "The states at the Fermi level are averaged over about 0.1 eV.", "A label such as V1 counts that element's sites, in the structure's order.", "The formation energy is relative to ω-Zr (lower in r²SCAN than its usual form) and bcc V.", "The relaxed crystal is itself among the listed phases, one from the Materials Project.", "r²SCAN can give a metal moments that are too large, or that the real one lacks, and can choose the wrong order."], "caution": "Some of these results are doubtful; see the notes after them.", "values": {"formation_energy_eV_per_atom": 0.048, "energy_above_hull_meV_per_atom": 48, "cohesive_energy_eV_per_atom": 4.96, "band_gap_eV": 0.0, "states_at_fermi_level_per_eV_per_atom": 1.14, "unenhanced_sommerfeld_coefficient_mJ_per_K2_per_mol_of_atoms": 2.68, "density_g_per_cm3": 6.28, "volume_Å3_per_atom": 17.02, "magnetic_order": "ferrimagnetic", "kind_of_order_is_decided_in_this_method": false, "net_moment_μB_per_formula_unit": 1.01, "dimensions_of_bonding": 3, "is_polar": false, "nearest_neighbours_Å": {"V–V": 2.6, "Zr–V": 3.06}, "neighbours": {"Zr": "12 V (9 at 3.06 and 3 at 3.12 Å) and 4 Zr at 3.21 Å", "V1": "6 V at 2.64 Å and 6 Zr at 3.06 Å [icosahedron]", "V2": "6 V (2 at 2.60, 2 at 2.61 and 2 at 2.64 Å) and 6 Zr (4 at 3.06 and 2 at 3.12 Å) [icosahedron]"}, "lowest_mixture_of_other_formulas": [{"formula": "V", "share_of_atoms": 0.667}, {"formula": "Zr", "share_of_atoms": 0.333}], "energy_above_that_mixture_meV_per_atom": 48}, "measured": ["Measured on ZrV2 (Laves phase, Fd-3m): Sommerfeld coefficient 16.5 mJ/(K²·mol of atoms).", "Measured on ZrV2 (Fd-3m): band gap 0 eV (a metal, no gap).", "Measured on V2Zr (Fd-3m): density 6.4 g/cm³.", "Measured on ZrV2 (Fd-3m): volume 17.01 Å³/atom (diffraction)."], "structure": {"cell": {"a": 5.211, "c": 8.685}, "sites": [["Zr", "4f", "1/3", "2/3", 0.0649], ["V", "2a", 0, 0, 0], ["V", "6h", 0.8329, 0.6658, 0.25]], "relaxed_in": "r²SCAN", "before_relaxation": {"source": "a calculated one from the Materials Project", "space_group": "P6_3/mmc", "cell": {"a": 5.208, "c": 8.457}, "sites": [["Zr", "4f", "1/3", "2/3", 0.0641], ["V", "2a", 0, 0, 0], ["V", "6h", 0.8312, 0.6624, 0.25]]}}, "notes_on_the_results": {"notes": ["In a separate calculation of its elastic constants at 0 K, a strain lowered the structure's energy, so it came out mechanically unstable. These values are for it undistorted.", "Another structure of this formula, in space group P6_3/mmc too but with its atoms arranged differently, lies 9 meV per atom above the crystal.", "The magnetic order is undecided, since the lowest states are too close to rank with confidence."]}, "run_times": {"relaxation_and_ground_state": ["r²SCAN single point (12 atoms, 75 k-points, spin-polarised): 2.4 min on 4 vCPUs (AMD EPYC).", "r²SCAN single point, 13 runs (spin-polarised, light settings): from 63 s to 6.8 min (both of those: 12 atoms, 320 k-points) on 16 vCPUs (AMD EPYC), summing to 50 min.", "r²SCAN relaxation, 3 runs (spin-polarised): from 21 s (12 atoms, 245 k-points, 7 steps) to 52 s (24 atoms, 90 k-points, 10 steps) on 16 vCPUs (AMD EPYC), summing to 97 s.", "r²SCAN single point, 4 runs (12 atoms, 320 k-points, light settings): from 11 s to 33 s (spin-polarised) on 4 vCPUs (AMD EPYC), summing to 81 s.", "r²SCAN single point, 10 runs (spin-polarised): from 14 s to 82 s (both of those: 12 atoms, 320 k-points, light settings) on 16 vCPUs (AMD EPYC), summing to 4.6 min.", "r²SCAN single point with band energies (12 atoms, 600 k-points, bands at 125 k-points, spin-polarised): 23 s on 16 vCPUs (AMD EPYC).", "Together these used 15 vCPU-hours."]}}